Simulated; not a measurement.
{"material": "amorphous Y₂Zn₂O₅ on 4H-SiC", "family": "amorphous insulators on GaN and silicon carbide", "design": {"channel": "4H-SiC", "host": "Y", "guest": "Zn", "share": 0.5, "nitrogen": 0}, "what": "one cell of amorphous Y₂Zn₂O₅", "formula": "Y26Zn26O65", "method": "Quenched from the melt with the learned potential PET-MAD, which also gave the vibrations, and relaxed with its cell in r²SCAN (our DFT code). The gap with vibrations is from one snapshot, so its difference from the gap at rest is noisy. A gap is at Γ. It passes over one filled level for every 20 anions, and up to as many empty ones that are spread over fewer than ten atoms. The optical permittivity is from r²SCAN in VASP.", "check_against_measurements": {"summary": "Barriers for holes were compared with 18 photoemission values from three groups, mostly of simple oxides on GaN. A change of insulator within one group's values was 0.63 eV off, against 1.03 eV for predicting no change, but among the metal oxides alone it was hardly better than predicting no change. Barriers for electrons failed the same check (1.6 eV off, no better than no change), and oxynitrides, the interface's own dipole and the other properties are unchecked.", "properties": {"barrier for holes": {"bar": "missed, with an error in a change of 0.63 eV, where 0.5 was allowed and predicting no change gives 1.03", "least_change_taken_as_resolved": "0.65 eV"}}, "failed": {"barrier for electrons": "an error in a change of 1.63 eV, against a bar of 0.50 and 1.60 for predicting no change"}}, "known_limit": "Against 12 measured cases on GaN and SiC, ten of this method's conduction edges were within about 0.8 eV, as often high as low. MgO's was about 3 eV too low, and that of an oxide of Al and Ti 1.5 eV too high. So a change in the barrier for electrons between insulators was no better than predicting none.", "caveats": ["By our own rule, a cell is partly crystallised if its cations' strongest Bragg peak is over half a perfect crystal's. Glassy ones have 0.15 to 0.4 of it, and some lie between.", "The hybrid's gaps of these glasses can miss those of real films by about 2 eV either way. Silica's is 9.9 eV against a measured 8.9 (Afanas'ev and Stesmans, 2000), and MgO's barriers on GaN are 2.3 eV for holes and 0.1 for electrons, against a measured 1.2 and 2.8 (Supardan and colleagues, 2019)."], "quench_ps": 14.4, "partly_crystallised": false, "density_g_cm3": 5.101, "optical_permittivity_zz": 3.77, "gap_ev": {"r2scan": 2.769, "hse06": 3.897, "dielectric_dependent_pbe0": 4.769, "dielectric_dependent_pbe0_with_vibrations": 4.537}, "cations": {"Y": {"anions_around": 6.038, "median_bond_angstrom": 2.29}, "Zn": {"anions_around": 4.0, "median_bond_angstrom": 1.98}}, "largest_force_left_ev_angstrom": 0.044, "structure_from_learned_potential": {"lattice_angstrom": [[11.789, 0.0, 0.0], [0.0, 11.789, 0.0], [0.0, 0.0, 11.789]], "sites_fractional": [["Y", 0.1439, 0.1745, 0.6503], ["O", 0.2997, 0.4203, 0.0267], ["Y", 0.8454, 0.1461, 0.3638], ["O", 0.0161, 0.0734, 0.2952], ["O", 0.7556, 0.274, 0.4864], ["O", 0.4422, 0.7196, 0.7737], ["O", 0.8897, 0.6499, 0.0012], ["Y", 0.9509, 0.2692, 0.9074], ["O", 0.1569, 0.947, 0.4703], ["Y", 0.5142, 0.8338, 0.457], ["O", 0.5984, 0.2659, 0.0501], ["Zn", 0.2131, 0.8744, 0.6162], ["O", 0.3061, 0.4695, 0.4905], ["O", 0.8302, 0.5574, 0.5534], ["Zn", 0.9866, 0.6832, 0.8616], ["O", 0.5547, 0.008, 0.1072], ["O", 0.8185, 0.5759, 0.2673], ["O", 0.4318, 0.3204, 0.2181], ["O", 0.3771, 0.8823, 0.3234], ["O", 0.6196, 0.8714, 0.6269], ["O", 0.4659, 0.2952, 0.857], ["O", 0.3765, 0.8827, 0.583], ["O", 0.0056, 0.5816, 0.7276], ["O", 0.8598, 0.0274, 0.7117], ["O", 0.628, 0.131, 0.6805], ["Y", 0.7712, 0.8329, 0.7386], ["Zn", 0.9647, 0.5019, 0.0045], ["O", 0.1788, 0.9588, 0.1335], ["Y", 0.984, 0.6519, 0.2447], ["Y", 0.8338, 0.8372, 0.0286], ["Zn", 0.8123, 0.8229, 0.4429], ["Zn", 0.2062, 0.6947, 0.7883], ["Zn", 0.742, 0.6039, 0.9492], ["O", 0.2265, 0.8445, 0.8743], ["Zn", 0.2122, 0.4977, 0.9201], ["O", 0.4413, 0.3262, 0.6452], ["Y", 0.5381, 0.1762, 0.3095], ["Zn", 0.5675, 0.6133, 0.7843], ["O", 0.7105, 0.3612, 0.7122], ["O", 0.4287, 0.6693, 0.4344], ["Zn", 0.0804, 0.2062, 0.3901], ["Y", 0.3725, 0.9799, 0.1466], ["Y", 0.7045, 0.1172, 0.0716], ["O", 0.7095, 0.1593, 0.25], ["Zn", 0.01, 0.3475, 0.2027], ["O", 0.5873, 0.5349, 0.9341], ["O", 0.1096, 0.984, 0.6956], ["O", 0.1602, 0.3304, 0.2905], ["Zn", 0.7132, 0.069, 0.8086], ["O", 0.7377, 0.6528, 0.7829], ["Y", 0.0975, 0.8969, 0.301], ["O", 0.5208, 0.6085, 0.2173], ["O", 0.7727, 0.1957, 0.8931], ["Y", 0.9741, 0.9672, 0.5577], ["Y", 0.8368, 0.4941, 0.7321], ["Y", 0.5988, 0.3701, 0.5632], ["Zn", 0.0888, 0.4354, 0.7425], ["Y", 0.0274, 0.0735, 0.0987], ["Y", 0.4132, 0.2743, 0.0338], ["O", 0.8601, 0.0132, 0.0758], ["O", 0.7976, 0.9915, 0.4695], ["Zn", 0.6667, 0.62, 0.2912], ["Y", 0.2697, 0.0272, 0.8649], ["Y", 0.3627, 0.6113, 0.6031], ["O", 0.0662, 0.1036, 0.9026], ["O", 0.825, 0.4369, 0.9198], ["Zn", 0.4779, 0.8792, 0.718], ["O", 0.3261, 0.1124, 0.0177], ["O", 0.7104, 0.9337, 0.8934], ["O", 0.6386, 0.4871, 0.4099], ["O", 0.9398, 0.3063, 0.3426], ["O", 0.2046, 0.331, 0.7081], ["O", 0.9833, 0.1543, 0.5353], ["O", 0.9862, 0.818, 0.1406], ["O", 0.0288, 0.5446, 0.4065], ["O", 0.931, 0.8374, 0.8635], ["Zn", 0.3315, 0.3122, 0.5284], ["Zn", 0.6696, 0.6139, 0.5284], ["O", 0.1684, 0.7322, 0.2359], ["Zn", 0.2945, 0.2522, 0.2764], ["Zn", 0.5747, 0.899, 0.9825], ["Zn", 0.3839, 0.7848, 0.9134], ["O", 0.4841, 0.2993, 0.4313], ["O", 0.8935, 0.802, 0.6043], ["Zn", 0.1769, 0.4802, 0.387], ["Zn", 0.5496, 0.6303, 0.0629], ["O", 0.3584, 0.1067, 0.2844], ["O", 0.6766, 0.7396, 0.4167], ["O", 0.3595, 0.7824, 0.0776], ["O", 0.1328, 0.6452, 0.9341], ["O", 0.9512, 0.3244, 0.7177], ["O", 0.0473, 0.4997, 0.1488], ["O", 0.5274, 0.0338, 0.4431], ["O", 0.9703, 0.2458, 0.0874], ["O", 0.5522, 0.5551, 0.6278], ["Y", 0.8372, 0.4467, 0.4019], ["Y", 0.1583, 0.7891, 0.0524], ["O", 0.9684, 0.7903, 0.3926], ["O", 0.2275, 0.1921, 0.4819], ["Zn", 0.991, 0.9837, 0.8185], ["O", 0.1853, 0.7121, 0.6229], ["Y", 0.4524, 0.4656, 0.3387], ["O", 0.068, 0.4139, 0.9097], ["Y", 0.3509, 0.7074, 0.2596], ["Y", 0.332, 0.0284, 0.4558], ["Zn", 0.2096, 0.4616, 0.1502], ["Y", 0.8239, 0.2125, 0.6469], ["O", 0.32, 0.1065, 0.7052], ["O", 0.2862, 0.5393, 0.7721], ["O", 0.2894, 0.5315, 0.2704], ["O", 0.655, 0.754, 0.0311], ["Y", 0.0054, 0.6613, 0.5516], ["Zn", 0.6502, 0.0244, 0.5535], ["O", 0.45, 0.9387, 0.8715], ["Zn", 0.4682, 0.1806, 0.7244], ["Y", 0.65, 0.3481, 0.897], ["Zn", 0.3514, 0.3841, 0.7715]]}, "structure_after_r2scan": {"lattice_angstrom": [[11.429, 0.294, 0.052], [0.294, 11.991, -0.159], [0.052, -0.159, 12.008]], "sites_fractional": [["Y", 0.1345, 0.1829, 0.6558], ["O", 0.3042, 0.4107, 0.0242], ["Y", 0.8465, 0.1475, 0.3725], ["O", 0.0211, 0.077, 0.2931], ["O", 0.7629, 0.2786, 0.4942], ["O", 0.4211, 0.7302, 0.7701], ["O", 0.8864, 0.6535, 0.9831], ["Y", 0.9536, 0.2753, 0.9097], ["O", 0.1505, 0.9353, 0.4666], ["Y", 0.5126, 0.8359, 0.4613], ["O", 0.6046, 0.2738, 0.043], ["Zn", 0.2117, 0.8681, 0.6122], ["O", 0.3215, 0.4641, 0.4772], ["O", 0.8291, 0.557, 0.5588], ["Zn", 0.9963, 0.6824, 0.8559], ["O", 0.5515, 0.0309, 0.1081], ["O", 0.8231, 0.5639, 0.2715], ["O", 0.4332, 0.2967, 0.2084], ["O", 0.3846, 0.879, 0.319], ["O", 0.6183, 0.8753, 0.6302], ["O", 0.4673, 0.2947, 0.8541], ["O", 0.3733, 0.8998, 0.5856], ["O", 1.0, 0.5765, 0.726], ["O", 0.8604, 0.026, 0.7147], ["O", 0.6317, 0.1306, 0.6827], ["Y", 0.7701, 0.8383, 0.7426], ["Zn", 0.9626, 0.5069, 0.0001], ["O", 0.1753, 0.9442, 0.1381], ["Y", 0.9855, 0.6463, 0.2539], ["Y", 0.8392, 0.8414, 0.0273], ["Zn", 0.8082, 0.8236, 0.4503], ["Zn", 0.2316, 0.6999, 0.7937], ["Zn", 0.7274, 0.6273, 0.9481], ["O", 0.2211, 0.8495, 0.8906], ["Zn", 0.2244, 0.4953, 0.9162], ["O", 0.4454, 0.3113, 0.6355], ["Y", 0.5362, 0.1555, 0.3072], ["Zn", 0.5499, 0.6175, 0.785], ["O", 0.7108, 0.3676, 0.7124], ["O", 0.4189, 0.6813, 0.4446], ["Zn", 0.0826, 0.2077, 0.3892], ["Y", 0.3681, 0.9738, 0.1492], ["Y", 0.7179, 0.1289, 0.0721], ["O", 0.7145, 0.1574, 0.2504], ["Zn", 0.0043, 0.351, 0.2023], ["O", 0.5783, 0.5538, 0.9347], ["O", 0.1142, 0.987, 0.6962], ["O", 0.1599, 0.3323, 0.2851], ["Zn", 0.7173, 0.0756, 0.8125], ["O", 0.7232, 0.6656, 0.7821], ["Y", 0.083, 0.8922, 0.2986], ["O", 0.5252, 0.6019, 0.215], ["O", 0.7775, 0.2032, 0.8884], ["Y", 0.9738, 0.9664, 0.5635], ["Y", 0.8234, 0.5071, 0.7365], ["Y", 0.598, 0.3702, 0.5579], ["Zn", 0.0881, 0.4335, 0.7423], ["Y", 0.0416, 0.0833, 0.0989], ["Y", 0.4147, 0.258, 0.0264], ["O", 0.877, 0.0131, 0.0741], ["O", 0.7974, 0.9912, 0.4687], ["Zn", 0.6671, 0.6158, 0.2946], ["Y", 0.2576, 0.0289, 0.8682], ["Y", 0.3582, 0.6014, 0.5945], ["O", 0.0656, 0.1027, 0.905], ["O", 0.8266, 0.4388, 0.9142], ["Zn", 0.4713, 0.8828, 0.7187], ["O", 0.3043, 0.109, 0.0287], ["O", 0.7147, 0.9465, 0.8991], ["O", 0.6369, 0.4873, 0.4111], ["O", 0.9408, 0.3026, 0.3416], ["O", 0.2097, 0.3444, 0.6747], ["O", 0.979, 0.1472, 0.535], ["O", 0.9797, 0.7997, 0.1453], ["O", 0.0319, 0.5404, 0.4112], ["O", 0.9365, 0.8374, 0.8617], ["Zn", 0.3219, 0.3123, 0.529], ["Zn", 0.663, 0.6132, 0.5286], ["O", 0.1709, 0.7283, 0.2391], ["Zn", 0.29, 0.2416, 0.2614], ["Zn", 0.5764, 0.9179, 0.9849], ["Zn", 0.3869, 0.7976, 0.9192], ["O", 0.4982, 0.2934, 0.4188], ["O", 0.8916, 0.8034, 0.6055], ["Zn", 0.185, 0.4754, 0.3806], ["Zn", 0.5298, 0.6597, 0.0656], ["O", 0.3477, 0.0969, 0.2849], ["O", 0.6766, 0.7345, 0.4213], ["O", 0.3757, 0.7685, 0.0787], ["O", 0.1456, 0.6449, 0.9285], ["O", 0.9724, 0.2979, 0.7228], ["O", 0.0443, 0.497, 0.144], ["O", 0.5235, 0.0287, 0.4445], ["O", 0.9621, 0.2499, 0.0883], ["O", 0.549, 0.5552, 0.6303], ["Y", 0.8412, 0.4463, 0.4079], ["Y", 0.1591, 0.7776, 0.0584], ["O", 0.9658, 0.7818, 0.3939], ["O", 0.2221, 0.1892, 0.4849], ["Zn", 0.9934, 0.9819, 0.8206], ["O", 0.1849, 0.7108, 0.6307], ["Y", 0.4639, 0.4438, 0.3182], ["O", 0.0759, 0.4154, 0.9051], ["Y", 0.3556, 0.7014, 0.271], ["Y", 0.3202, 0.0243, 0.4504], ["Zn", 0.2125, 0.4581, 0.1467], ["Y", 0.8232, 0.2134, 0.6541], ["O", 0.3115, 0.1214, 0.7269], ["O", 0.3015, 0.5354, 0.7716], ["O", 0.2957, 0.5254, 0.2651], ["O", 0.6517, 0.7699, 0.0341], ["Y", 0.0042, 0.6572, 0.5568], ["Zn", 0.6462, 0.0242, 0.5575], ["O", 0.4498, 0.9418, 0.874], ["Zn", 0.4676, 0.1773, 0.7252], ["Y", 0.6475, 0.3599, 0.8979], ["Zn", 0.3565, 0.38, 0.7605]]}, "run_times": ["r²SCAN and HSE06 on the channel's crystal in our DFT code (8 atoms): 8 s on 16 vCPUs (Intel Xeon).", "melt, quench and vibrations of the glass with PET-MAD, 6 runs (117 atoms): 1,657 to 2,624 s each on 4 vCPUs (AMD EPYC).", "r²SCAN relaxation of the glass in our DFT code, 6 runs (117 atoms): 136 to 1,255 s each on 16 vCPUs (AMD EPYC, Intel Xeon).", "levels of the glass in our DFT code, once with HSE06 and twice with dielectric-dependent PBE0, 6 runs (117 atoms): 314 to 1,320 s each on 16 vCPUs (AMD EPYC, Intel Xeon).", "melt and quench of the insulator on the channel with PET-MAD, 10 runs (288 atoms): 622 to 1,506 s each on 16 vCPUs (AMD EPYC, Intel Xeon).", "r²SCAN relaxation of the stack in our DFT code, 10 runs (384 atoms): 258 to 739 s each on 16 vCPUs (AMD EPYC, Intel Xeon)."]}